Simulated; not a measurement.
{"material": "Ba(110) on SiO₂(101) (α-cristobalite structure)", "family": "metal films on ceramics with which they would react", "design": {"metal": "Ba(110)", "substrate": "cristobalite-SiO2(101)"}, "interface": "Ba(110) on SiO₂(101) (α-cristobalite structure)", "metal_structure": "bcc", "model": "A clean film on a clean face, at 0 K. It is strained to a common cell with at least six of its atoms to a layer, and never to a smaller one or a multiple of that, even where the two lattices match, so it usually meets the face at many different sites. The work of adhesion is the work to part them, or twice the metal's surface energy if that is less. The contact angle follows from it by the Young–Dupré equation.", "method": "r²SCAN+rVV10 with PAW, in the DFT code. The learned potential PET-MAD searched for the face's reconstruction and the film's placing, and DFT relaxed the lowest that it found, with the ceramic's lower half held and the film's outer layers rigid. There is no dipole correction. The search had left different reconstructions on the slab's top and its underside, and the film was laid on each. The first is the top's, and the second is the underside's, copied to the top. The work is counted from the more stable interface, which is the first, to the lower of the two bare slabs and of the two free films. The structures, the distances and the work before the sides relax are that interface's. The ceramic's surface energy is that of a slab with the lower of those two reconstructions on both sides, by r²SCAN+rVV10, with its own PAW datasets and a smooth cutoff centred on 540 eV. Each material's crystal, the ceramic's surface energy and the metal's were calculated once beforehand, and aren't among this design's timed runs. The crystals are from the DFT code, and a surface energy whose method isn't given above is from the DFT code.", "check_against_measurements": {"summary": "This method failed its check. On 45 pairs that would react, changes in the work of adhesion were 1.3 J/m² from those of liquid drops, mostly read at second hand, where 0.45 was allowed and predicting none gives 0.94. Under half of the large changes had the right sign. The drops' works were divided by 0.78, for temperature. A real drop lies on the products of its reaction, while this film lies on the unreacted crystal. The angle was not scored, and the height and any barrier are unchecked.", "properties": {}}, "caution": "Some of these results are doubtful; see the notes after them.", "work_of_adhesion_J_per_m2": null, "work_to_part_J_per_m2": null, "work_to_part_before_sides_relax_J_per_m2": null, "work_to_part_by_PET_MAD_J_per_m2": null, "given_back_as_sides_relax_J_per_m2": null, "contact_angle_degrees": null, "metal_surface_energy_J_per_m2": 0.4, "ceramic_surface_energy_mean_of_both_faces_J_per_m2": 0.78, "first_layer_above_highest_ceramic_atom_angstrom": null, "first_layer_to_nearest_ceramic_atom": null, "in_the_top_angstrom_of_a_cell_of_the_bare_face": "3 O, for the reconstruction under the film", "area_angstrom2": 122.5, "film_principal_strains": [0.0461, -0.0574], "angle_as_laid_between_film_shortest_in_plane_bond_and_face_shortest_repeat_degrees": 51.9, "k_mesh": [5, 1, 1], "electron_barrier_with_HSE06_edges_eV": null, "ceramic_HSE06_gap_on_its_mesh_eV": 7.63, "barrier_range_over_the_middle_atoms_eV": null, "barrier_definition": "The bulk's HSE06 conduction edge, lined up on the electrostatic potential at the slab's middle atoms, less the slab's r²SCAN+rVV10 Fermi level. The range is the span of those atoms' line-ups. That span is between single sites of a thin, relaxed slab, and isn't the mean's error. In 173 test designs the innermost atoms alone moved the mean by at most about 0.25 eV.", "crystals": ["SiO₂ is indexed in P41212, with a = 4.897 Å, c = 6.746 Å, as DFT relaxed it. It started from the Crystallography Open Database's entry 9009686, which PET-MAD relaxed first."], "structure_relaxed_by_PET_MAD": {"cell_angstrom": [[0.0, 4.897, 0.0], [-25.007, 0.0, 0.0], [0.0, 0.0, 38.668]], "elements": ["O", "O", "O", "O", "O", "O", "Si", "Si", "Si", "O", "O", "O", "Si", "Si", "Si", "O", "O", "O", "O", "O", "O", "Si", "Si", "Si", "O", "O", "O", "Si", "Si", "Si", "O", "O", "O", "O", "O", "O", "O", "O", "O", "O", "O", "O", "Si", "Si", "Si", "O", "O", "O", "Si", "Si", "Si", "O", "O", "O", "O", "O", "O", "Si", "Si", "Si", "O", "O", "O", "Si", "Si", "Si", "O", "O", "O", "O", "O", "O", "O", "O", "O", "O", "O", "O", "Si", "Si", "Si", "O", "O", "O", "Si", "Si", "Si", "O", "O", "O", "O", "O", "O", "Si", "Si", "Si", "O", "O", "O", "Si", "Si", "Si", "O", "O", "O", "O", "O", "O", "O", "O", "O", "O", "O", "O", "Si", "Si", "Si", "O", "O", "O", "Si", "Si", "Si", "O", "O", "O", "O", "O", "O", "Si", "Si", "Si", "O", "O", "O", "Si", "Si", "Si", "O", "O", "O", "O", "O", "O", "Ba", "Ba", "Ba", "Ba", "Ba", "Ba", "Ba", "Ba", "Ba", "Ba", "Ba", "Ba", "Ba", "Ba", "Ba", "Ba", "Ba", "Ba", "Ba", "Ba", "Ba", "Ba", "Ba", "Ba", "Ba", "Ba", "Ba", "Ba"], "positions_angstrom": [[-5.527, 2.805, 5.5], [-13.863, 2.805, 5.5], [-22.199, 2.805, 5.5], [-24.411, 1.498, 6.55], [-7.74, 1.498, 6.55], [-16.076, 1.498, 6.55], [-0.417, 0.959, 7.697], [-8.752, 0.959, 7.697], [-17.088, 0.959, 7.697], [-0.844, 4.324, 7.425], [-9.18, 4.324, 7.425], [-17.515, 4.324, 7.425], [-4.929, 3.761, 6.72], [-13.265, 3.761, 6.72], [-21.601, 3.761, 6.72], [-5.401, 0.38, 6.678], [-13.737, 0.38, 6.678], [-22.073, 0.38, 6.678], [-5.673, 2.808, 7.857], [-14.009, 2.808, 7.857], [-22.345, 2.808, 7.857], [-6.161, 1.785, 6.639], [-14.497, 1.785, 6.639], [-22.833, 1.785, 6.639], [-1.748, 1.863, 7.692], [-10.084, 1.863, 7.692], [-18.42, 1.863, 7.692], [-2.122, 3.423, 7.845], [-10.458, 3.423, 7.845], [-18.794, 3.423, 7.845], [-3.333, 3.756, 6.838], [-11.669, 3.756, 6.838], [-20.004, 3.756, 6.838], [-7.99, 1.087, 9.103], [-16.326, 1.087, 9.103], [-24.662, 1.087, 9.103], [-2.543, 3.732, 9.364], [-10.878, 3.732, 9.364], [-19.214, 3.732, 9.364], [-5.753, 1.016, 10.438], [-14.089, 1.016, 10.438], [-22.424, 1.016, 10.438], [-7.338, 0.741, 10.53], [-15.674, 0.741, 10.53], [-24.01, 0.741, 10.53], [-7.6, 4.087, 10.88], [-15.935, 4.087, 10.88], [-24.271, 4.087, 10.88], [-2.906, 3.867, 10.928], [-11.242, 3.867, 10.928], [-19.578, 3.867, 10.928], [-3.278, 0.513, 11.217], [-11.613, 0.513, 11.217], [-19.949, 0.513, 11.217], [-4.184, 2.96, 11.312], [-12.52, 2.96, 11.312], [-20.856, 2.96, 11.312], [-4.594, 1.408, 11.488], [-12.93, 1.408, 11.488], [-21.266, 1.408, 11.488], [-8.035, 1.65, 11.67], [-16.37, 1.65, 11.67], [-24.706, 1.65, 11.67], [-0.061, 3.191, 11.965], [-8.396, 3.191, 11.965], [-16.732, 3.191, 11.965], [-1.648, 3.438, 11.833], [-9.984, 3.438, 11.833], [-18.319, 3.438, 11.833], [-5.131, 1.187, 13.028], [-13.479, 1.182, 13.021], [-21.815, 1.186, 13.022], [-7.939, 3.581, 13.478], [-16.265, 3.577, 13.475], [-24.618, 3.582, 13.478], [-3.044, 1.698, 14.582], [-11.381, 1.692, 14.543], [-19.709, 1.7, 14.531], [-4.539, 1.208, 14.516], [-12.878, 1.201, 14.503], [-21.206, 1.207, 14.502], [-4.702, 4.613, 15.202], [-13.032, 4.607, 15.191], [-21.355, 4.612, 15.187], [-0.222, 4.2, 14.827], [-8.56, 4.201, 14.821], [-16.89, 4.204, 14.812], [-0.781, 0.784, 14.643], [-9.108, 0.788, 14.631], [-17.434, 0.79, 14.607], [-1.399, 3.338, 15.498], [-9.759, 3.346, 15.466], [-18.089, 3.351, 15.456], [-1.705, 1.737, 15.62], [-10.051, 1.741, 15.588], [-18.374, 1.743, 15.566], [-5.538, 2.115, 15.488], [-13.865, 2.11, 15.482], [-22.183, 2.116, 15.489], [-5.775, 3.641, 15.832], [-14.108, 3.637, 15.821], [-22.434, 3.646, 15.819], [-7.279, 4.158, 15.888], [-15.607, 4.162, 15.876], [-23.932, 4.165, 15.869], [-2.757, 1.394, 16.951], [-11.103, 1.353, 16.906], [-19.394, 1.327, 16.887], [-5.548, 3.72, 17.637], [-13.874, 3.707, 17.623], [-22.197, 3.727, 17.616], [-0.325, 1.556, 16.868], [-8.692, 1.594, 16.851], [-16.987, 1.606, 16.816], [-2.761, 1.045, 18.485], [-11.116, 1.0, 18.435], [-19.42, 0.975, 18.417], [-3.158, 4.39, 18.805], [-11.466, 4.336, 18.77], [-19.767, 4.308, 18.734], [-6.746, 4.23, 18.785], [-15.065, 4.213, 18.782], [-23.366, 4.205, 18.813], [-7.118, 0.875, 18.855], [-15.432, 0.857, 18.84], [-23.767, 0.842, 18.913], [-8.016, 3.283, 18.858], [-16.326, 3.259, 18.852], [-24.63, 3.256, 18.842], [-8.413, 1.771, 18.359], [-16.722, 1.754, 18.328], [-0.047, 1.741, 18.378], [-3.975, 1.928, 19.192], [-12.33, 1.872, 19.144], [-20.654, 1.843, 19.086], [-4.416, 3.433, 18.907], [-12.737, 3.391, 18.878], [-21.044, 3.369, 18.84], [-5.605, 3.908, 19.956], [-13.91, 3.881, 19.938], [-22.187, 3.844, 19.937], [-9.745, 1.36, 19.267], [-18.04, 1.321, 19.24], [-1.372, 1.354, 19.285], [-10.312, 1.78, 22.24], [-6.69, 4.546, 22.661], [-3.201, 2.505, 22.751], [-17.642, 1.333, 22.356], [-13.966, 4.005, 22.715], [-24.754, 0.535, 22.79], [-21.26, 3.418, 22.68], [-10.357, 4.31, 25.924], [-6.794, 2.188, 26.086], [-3.259, 0.094, 26.124], [-17.555, 3.69, 25.958], [-13.956, 1.55, 26.105], [-24.692, 2.959, 26.143], [-21.12, 0.9, 26.066], [-10.373, 1.894, 29.626], [-6.801, 4.692, 29.626], [-3.228, 2.593, 29.626], [-17.518, 1.194, 29.626], [-13.946, 3.992, 29.626], [-24.663, 0.495, 29.626], [-21.091, 3.293, 29.626], [-10.373, 4.342, 33.168], [-6.801, 2.244, 33.168], [-3.228, 0.145, 33.168], [-17.518, 3.643, 33.168], [-13.946, 1.544, 33.168], [-24.663, 2.943, 33.168], [-21.09, 0.844, 33.168]]}, "structure_relaxed_by_DFT": {"cell_angstrom": [[0.0, 4.897, 0.0], [-25.007, 0.0, 0.0], [0.0, 0.0, 38.668]], "elements": ["O", "O", "O", "O", "O", "O", "Si", "Si", "Si", "O", "O", "O", "Si", "Si", "Si", "O", "O", "O", "O", "O", "O", "Si", "Si", "Si", "O", "O", "O", "Si", "Si", "Si", "O", "O", "O", "O", "O", "O", "O", "O", "O", "O", "O", "O", "Si", "Si", "Si", "O", "O", "O", "Si", "Si", "Si", "O", "O", "O", "O", "O", "O", "Si", "Si", "Si", "O", "O", "O", "Si", "Si", "Si", "O", "O", "O", "O", "O", "O", "O", "O", "O", "O", "O", "O", "Si", "Si", "Si", "O", "O", "O", "Si", "Si", "Si", "O", "O", "O", "O", "O", "O", "Si", "Si", "Si", "O", "O", "O", "Si", "Si", "Si", "O", "O", "O", "O", "O", "O", "O", "O", "O", "O", "O", "O", "Si", "Si", "Si", "O", "O", "O", "Si", "Si", "Si", "O", "O", "O", "O", "O", "O", "Si", "Si", "Si", "O", "O", "O", "Si", "Si", "Si", "O", "O", "O", "O", "O", "O", "Ba", "Ba", "Ba", "Ba", "Ba", "Ba", "Ba", "Ba", "Ba", "Ba", "Ba", "Ba", "Ba", "Ba", "Ba", "Ba", "Ba", "Ba", "Ba", "Ba", "Ba", "Ba", "Ba", "Ba", "Ba", "Ba", "Ba", "Ba"], "positions_angstrom": [[-5.527, 2.805, 5.5], [-13.863, 2.805, 5.5], [-22.199, 2.805, 5.5], [-24.411, 1.498, 6.55], [-7.74, 1.498, 6.55], [-16.076, 1.498, 6.55], [-0.417, 0.959, 7.697], [-8.752, 0.959, 7.697], [-17.088, 0.959, 7.697], [-0.844, 4.324, 7.425], [-9.18, 4.324, 7.425], [-17.515, 4.324, 7.425], [-4.929, 3.761, 6.72], [-13.265, 3.761, 6.72], [-21.601, 3.761, 6.72], [-5.401, 0.38, 6.678], [-13.737, 0.38, 6.678], [-22.073, 0.38, 6.678], [-5.673, 2.808, 7.857], [-14.009, 2.808, 7.857], [-22.345, 2.808, 7.857], [-6.161, 1.785, 6.639], [-14.497, 1.785, 6.639], [-22.833, 1.785, 6.639], [-1.748, 1.863, 7.692], [-10.084, 1.863, 7.692], [-18.42, 1.863, 7.692], [-2.122, 3.423, 7.845], [-10.458, 3.423, 7.845], [-18.794, 3.423, 7.845], [-3.333, 3.756, 6.838], [-11.669, 3.756, 6.838], [-20.004, 3.756, 6.838], [-7.99, 1.087, 9.103], [-16.326, 1.087, 9.103], [-24.662, 1.087, 9.103], [-2.543, 3.732, 9.364], [-10.878, 3.732, 9.364], [-19.214, 3.732, 9.364], [-5.753, 1.016, 10.438], [-14.089, 1.016, 10.438], [-22.424, 1.016, 10.438], [-7.338, 0.741, 10.53], [-15.674, 0.741, 10.53], [-24.01, 0.741, 10.53], [-7.6, 4.087, 10.88], [-15.935, 4.087, 10.88], [-24.271, 4.087, 10.88], [-2.906, 3.867, 10.928], [-11.242, 3.867, 10.928], [-19.578, 3.867, 10.928], [-3.278, 0.513, 11.217], [-11.613, 0.513, 11.217], [-19.949, 0.513, 11.217], [-4.184, 2.96, 11.312], [-12.52, 2.96, 11.312], [-20.856, 2.96, 11.312], [-4.594, 1.408, 11.488], [-12.93, 1.408, 11.488], [-21.266, 1.408, 11.488], [-8.035, 1.65, 11.67], [-16.37, 1.65, 11.67], [-24.706, 1.65, 11.67], [-0.061, 3.191, 11.965], [-8.396, 3.191, 11.965], [-16.732, 3.191, 11.965], [-1.648, 3.438, 11.833], [-9.984, 3.438, 11.833], [-18.319, 3.438, 11.833], [-5.126, 1.169, 13.007], [-13.476, 1.184, 12.989], [-21.823, 1.2, 12.988], [-7.931, 3.596, 13.461], [-16.302, 3.594, 13.45], [-24.632, 3.605, 13.448], [-3.032, 1.686, 14.557], [-11.42, 1.671, 14.556], [-19.759, 1.7, 14.586], [-4.521, 1.188, 14.504], [-12.942, 1.198, 14.523], [-21.251, 1.199, 14.512], [-4.702, 4.588, 15.158], [-13.092, 4.595, 15.122], [-21.423, 4.573, 15.057], [-0.199, 4.233, 14.815], [-8.59, 4.202, 14.815], [-16.925, 4.196, 14.819], [-0.766, 0.82, 14.614], [-9.133, 0.786, 14.615], [-17.487, 0.78, 14.617], [-1.427, 3.384, 15.436], [-9.786, 3.339, 15.418], [-18.134, 3.332, 15.43], [-1.662, 1.78, 15.601], [-10.1, 1.734, 15.593], [-18.388, 1.723, 15.618], [-5.538, 2.097, 15.437], [-13.929, 2.141, 15.407], [-22.28, 2.108, 15.413], [-5.782, 3.619, 15.79], [-14.141, 3.656, 15.889], [-22.432, 3.639, 15.855], [-7.278, 4.151, 15.87], [-15.65, 4.187, 15.82], [-23.955, 4.171, 15.834], [-2.737, 1.463, 16.924], [-11.063, 1.325, 16.938], [-19.345, 1.149, 16.911], [-5.485, 3.668, 17.571], [-13.878, 3.724, 17.512], [-22.137, 3.745, 17.476], [-0.302, 1.618, 16.848], [-8.638, 1.652, 16.774], [-16.942, 1.688, 16.828], [-2.663, 1.041, 18.436], [-11.116, 0.995, 18.48], [-19.404, 0.97, 18.472], [-3.11, 4.389, 18.69], [-11.415, 4.349, 18.833], [-19.647, 4.357, 19.04], [-6.693, 4.22, 18.7], [-14.806, 4.107, 18.753], [-23.052, 4.017, 18.737], [-7.019, 0.867, 18.699], [-15.383, 0.716, 18.847], [-23.738, 0.595, 18.883], [-7.936, 3.26, 18.836], [-16.108, 3.158, 18.997], [-24.382, 3.067, 18.946], [-8.367, 1.759, 18.289], [-16.574, 1.724, 18.334], [0.126, 1.63, 18.344], [-3.85, 1.933, 19.212], [-12.122, 1.89, 19.398], [-20.544, 1.884, 19.184], [-4.346, 3.418, 18.862], [-12.133, 3.454, 20.027], [-20.466, 3.304, 20.033], [-5.546, 3.904, 19.879], [-13.784, 3.878, 20.039], [-22.123, 3.794, 20.068], [-9.624, 1.298, 19.215], [-17.949, 1.352, 19.215], [-1.26, 1.242, 19.24], [-10.589, 1.101, 21.895], [-6.796, 3.854, 22.485], [-3.34, 1.699, 22.36], [-18.022, 0.021, 21.467], [-14.195, 3.266, 22.578], [-24.914, -0.386, 21.491], [-21.607, 2.495, 22.858], [-10.632, 3.606, 25.795], [-7.092, 1.468, 25.902], [-3.587, -0.669, 25.865], [-17.805, 2.828, 25.653], [-14.183, 0.817, 26.063], [-24.985, 2.109, 25.563], [-21.355, 0.074, 26.181], [-10.671, 1.148, 29.458], [-7.098, 3.947, 29.458], [-3.526, 1.848, 29.458], [-17.816, 0.449, 29.458], [-14.243, 3.247, 29.458], [-24.961, -0.251, 29.458], [-21.388, 2.548, 29.458], [-10.671, 3.597, 33.0], [-7.098, 1.498, 33.0], [-3.526, -0.6, 33.0], [-17.816, 2.897, 33.0], [-14.243, 0.799, 33.0], [-24.961, 2.198, 33.0], [-21.388, 0.099, 33.0]]}, "notes_on_the_results": {"warnings": ["The interface on the other reconstruction lies within 0.1 J/m² of this one, which is too near to tell which would form.", "The face's reconstructions come from short searches, so the film or the bare face may prefer yet another.", "By PET-MAD's energies of known phases, these two would react, by 0.66 eV an atom. This is their contact before any new phase has grown."], "why_null": "work_to_part_by_PET_MAD_J_per_m2 and given_back_as_sides_relax_J_per_m2 weren't calculated for the slabs that give the work to part. Values of work_of_adhesion_J_per_m2, work_to_part_J_per_m2, work_to_part_before_sides_relax_J_per_m2, contact_angle_degrees, first_layer_above_highest_ceramic_atom_angstrom, first_layer_to_nearest_ceramic_atom, electron_barrier_with_HSE06_edges_eV and barrier_range_over_the_middle_atoms_eV that aren't known to be sound are left out."}, "run_times": ["search of a film's placings with PET-MAD (172 atoms): 393 s on 16 vCPUs (AMD EPYC).", "r²SCAN+rVV10 relaxation of a slab, 6 runs (28 to 172 atoms): 38 to 4,931 s each on 16 vCPUs (Intel Xeon).", "r²SCAN+rVV10 single point of a bare slab, 2 runs (144 atoms): 45 to 133 s each on 16 vCPUs (AMD EPYC, Intel Xeon).", "r²SCAN+rVV10 single point of a bare film in the DFT code, 2 runs (28 atoms): 28 to 37 s each on 16 vCPUs (AMD EPYC, Intel Xeon).", "r²SCAN+rVV10 single point of a joined cell, 2 runs (172 atoms): 82 to 432 s each on 16 vCPUs (AMD EPYC, Intel Xeon).", "r²SCAN+rVV10 single point of a crystal (12 atoms): 40 s on 16 vCPUs (Intel Xeon).", "HSE06 single point of a crystal (12 atoms): 16 s on 16 vCPUs (Intel Xeon).", "search of a film's placings with PET-MAD (172 atoms): 272 s on 16 vCPUs (AMD EPYC).", "r²SCAN+rVV10 relaxation of a joined cell (172 atoms): 531 s on 16 vCPUs (Intel Xeon).", "r²SCAN+rVV10 relaxation of a bare slab, 2 runs (144 atoms): 184 to 400 s each on 16 vCPUs (Intel Xeon).", "r²SCAN+rVV10 relaxation of a bare film in the DFT code, 2 runs (28 atoms): 132 to 171 s each on 16 vCPUs (Intel Xeon)."]}